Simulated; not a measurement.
{"property": "migration barrier of a dopant or an impurity", "host": "Rh", "host_structure": "fcc", "guest": "Pd", "defect": "Pd on a site of Rh, paired with a vacancy of Rh", "definition": "The highest point of the lowest path that was found on which the guest can travel without end in at least one direction, counted from the defect's lowest form (a form is a relaxed local minimum). As for diffusion in equilibrium, the path needn't pass through that form, though a guest that starts there has to get out of it first. Only paths on which the vacancy stays within 3.9 Å of the guest's site count, so the path has any way that the vacancy needs round the guest as well as their exchange. It leaves out the energy to form the vacancy.", "method": "Plane-wave PAW DFT in our DFT code, on the host's r²SCAN lattice, with the supercell fixed and all atoms free. Forms were relaxed from many starts and joined by climbing-image elastic bands, in r²SCAN at 420 eV, in 108 sites with 2×2×2 k-points. In all it took 7 relaxations and 9 bands in r²SCAN. r²SCAN's barrier is from single points on the deciding structures, at 520 eV with 4×4×4 k-points. It has no spin polarisation. There is no zero-point, thermal, spin–orbit or added dispersion term.", "known_errors": "r²SCAN missed 10 measured activation energies of solutes in Cu and Al by 0.23 eV on average (at worst 0.56 too low). No other host was checked. The search can miss a lower form or path. A second one, with other random starts and twice the effort, moved 3 of 97 barriers by over 0.1 eV. VASP, on the same structures, came within 0.02 eV of 18 r²SCAN barriers of closed-shell defects in hosts with a gap, on average, and 0.11 at worst.", "migration_barrier_eV": {"r2SCAN": 1.87}, "r2SCAN_barrier_is_for_travel": "in all three dimensions", "highest_hop_in_which_the_guest_moves": {"top_over_the_lowest_form_eV": {"r2SCAN": 1.47}, "top_over_its_own_lower_end_in_r2SCAN_as_relaxed_eV": 1.36}, "diffusion_by_thermal_vacancies": {"about": "The activation energy is the formation energy, less the binding (positive if they attract), plus the migration barrier, all in r²SCAN.", "r2SCAN_vacancy_formation_eV": 1.81, "r2SCAN_binding_of_the_lowest_pair_eV": 0.1, "r2SCAN_activation_energy_eV": 3.58}, "directions": {"about": "These are r²SCAN's as relaxed, and those by extent count from form A. Directions and planes are in the conventional cell, and stand for their equivalents, which together may span more dimensions than one path does. All but the lowest had a lighter search, and so are upper bounds.", "r2SCAN_barriers_by_extent_of_travel_eV": {"in all three dimensions": 1.75}}, "path": {"about": "Structures and energies here are r²SCAN's as relaxed, before the final single points, and energies count from form A. A letter stands for all of a form's copies by symmetry, and a hop may be taken either way. Up to five of the lowest forms are listed, with those on the path. Other atoms than those named may lie well off their sites.", "forms": {"A": {"r2SCAN_energy_eV": 0.0, "is": "Pd on a site of Rh, with a site of Rh empty 2.7 Å from its own. Nearest to the guest are 11 Rh at 2.66 to 2.79 Å."}, "B": {"r2SCAN_energy_eV": 0.1, "is": "Pd on a site of Rh, with a site of Rh empty 3.8 Å from its own. Nearest to the guest are 12 Rh at 2.70 to 2.72 Å."}}, "hops": [{"hop": 1, "between": ["A", "B"], "largest_moves": "Rh by 2.6 Å", "r2SCAN_energies_along_it_eV": [0.0, 0.4, 1.38, 1.75, 1.31, 0.5, 0.1], "is_the_highest": true}, {"hop": 2, "between": ["A", "A"], "largest_moves": "Pd by 2.5 Å", "r2SCAN_energies_along_it_eV": [0.0, 0.36, 1.14, 1.36, 1.13, 0.35, 0.0]}], "a_sequence_of_hops_that_repeats": [1, 1, 2], "at_the_highest_saddle": "Nearest to the guest are 12 Rh at 2.67 to 2.89 Å."}, "r2SCAN_as_relaxed_by_sites_in_the_supercell_eV": {"108": 1.75}, "structures": {"about": "The cells are the host's r²SCAN ones. The atoms are those within 4.5 Å of the guest, in Å from it, as r²SCAN relaxed them. The saddle needn't lie beside the lowest form.", "space_group": "Fm-3m (225)", "conventional_cell_ang": [[3.8, 0.0, 0.0], [0.0, 3.8, 0.0], [0.0, 0.0, 3.8]], "supercell_ang": [[0.0, 0.0, 11.4], [11.4, 0.0, 0.0], [0.0, 11.4, 0.0]], "lowest_form": ["Pd 0.00 0.00 0.00", "Rh 1.86 -0.04 1.90", "Rh -0.04 1.86 1.90", "Rh 1.86 -0.04 -1.90", "Rh -0.04 1.86 -1.90", "Rh -1.96 1.86 0.00", "Rh 1.86 -1.96 0.00", "Rh -1.96 -0.06 1.90", "Rh -0.06 -1.96 1.90", "Rh -1.96 -0.06 -1.90", "Rh -0.06 -1.96 -1.90", "Rh -1.97 -1.97 0.00", "Rh -0.03 3.71 0.00", "Rh 3.71 -0.03 0.00", "Rh -0.06 -0.06 3.79", "Rh -0.06 -0.06 -3.79", "Rh -0.06 -3.85 0.00", "Rh -3.85 -0.06 0.00"], "highest_saddle": ["Pd 0.00 0.00 0.00", "Rh 1.86 -0.08 -1.91", "Rh 1.86 -0.08 1.91", "Rh -1.90 1.88 0.00", "Rh 1.85 -1.99 0.00", "Rh -0.10 1.80 2.04", "Rh -0.10 1.80 -2.04", "Rh -1.97 -0.09 -1.91", "Rh -1.97 -0.09 1.91", "Rh -0.07 -2.00 -1.90", "Rh -0.07 -2.00 1.90", "Rh -1.98 -2.00 0.00", "Rh 0.92 2.74 0.00", "Rh 3.70 -0.07 0.00", "Rh -0.07 -0.11 -3.81", "Rh -0.07 -0.11 3.81", "Rh -3.85 -0.09 0.00", "Rh -0.07 -3.91 0.00"]}, "warnings_in_any_run_including_those_set_aside": {"cutoff_below_recommended": "The cutoff of 420 eV is below the recommended 500 eV."}, "run_times": ["a stretch of the search, which is many r²SCAN relaxations and elastic bands, in our DFT code, 2 runs (107 atoms): 2,113 to 6,222 s each on 16 vCPUs (AMD EPYC).", "r²SCAN single point, at the higher cutoff and on the finer mesh, in our DFT code, 5 runs (107 atoms): 308 to 453 s each on 16 vCPUs (AMD EPYC).", "r²SCAN relaxation and single point of a cell without the pair, in our DFT code, 3 runs (107 to 108 atoms): 448 to 536 s each on 16 vCPUs (AMD EPYC)."]}